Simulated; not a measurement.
{"formula": "Ba2In2O5", "space_group": "I-42m", "property": "electronic permittivity and Born charges", "method": {"name": "HSE06 perturbation theory, with the ions held, on the structure from r²SCAN", "program": "dft", "known_error": "In our tests of HSE06 on 19 crystals without moments, the electronic permittivity was typically 2% from the measured one, and at worst 35% too low."}, "notes": ["The indices and the reflectance, at normal incidence, hold well below the gap and above the vibrations, and the polarisability is by Clausius and Mossotti's relation. A single permittivity is a mean over directions, and the single index and the reflectance follow from the mean electronic permittivity. The principal indices are listed lowest first, and the birefringence is their spread.", "Tensors have x along a and y in the plane of a and b, and a Born tensor is that of the atom at its site's listed position, with a row for each direction of the field. An element's sites are numbered in the structure's order.", "The structure's stability wasn't tested in HSE06.", "The remaining notes are on the crystal's structure and ground state.", "The gap of an oxide of Zn, Cd, In or tetravalent Sn in r²SCAN is often half the real one."], "caution": "The crystal's structure or ground state is in some doubt; see the notes after the results.", "structure": {"cell": {"a": 5.813, "c": 9.261}, "sites": [["Ba", "4c", 0, 0.5, 0], ["In", "4e", 0, 0, 0.2228], ["O", "2a", 0, 0, 0], ["O", "8i", 0.2252, 0.2252, 0.3172]], "relaxed_in": "r²SCAN", "starting_structure": "a calculated one from the Alexandria database"}, "values": {"electronic_permittivity": 3.86, "refractive_index": 1.96, "principal_refractive_indices": [1.946, 1.973, 1.973], "birefringence": 0.027, "reflectance_below_the_gap": 0.106, "electronic_polarisability_Å3_per_formula_unit": 18.2, "electronic_permittivity_tensor": [[3.89, 0, 0], [0, 3.89, 0], [0, 0, 3.79]], "born_charges_e": [{"site": "Ba", "mean": 2.64, "tensor": [[2.3, 0, 0], [0, 2.79, 0], [0, 0, 2.84]]}, {"site": "In", "mean": 3.17, "tensor": [[3.33, -0.38, 0], [-0.38, 3.33, 0], [0, 0, 2.84]]}, {"site": "O1", "mean": -2.43, "tensor": [[-2.09, 0, 0], [0, -2.09, 0], [0, 0, -3.1]]}, {"site": "O2", "mean": -2.3, "tensor": [[-2.41, -0.33, -0.17], [-0.33, -2.41, -0.17], [-0.26, -0.26, -2.07]]}]}, "ground_state": {"method": "r²SCAN", "program": "dft", "energy_above_hull_meV_per_atom": 71, "magnetic_order": "none"}, "notes_on_the_results": {"notes": ["The remaining notes are on the crystal's structure and ground state.", "Another structure of this formula, one from the Materials Project in space group Ima2, lies 70 meV per atom below the crystal."]}, "run_times": {"this_property": ["HSE06 single point (9 atoms, 3×3×3 k-mesh): 6 s on 16 vCPUs (Intel Xeon).", "HSE06 DFPT permittivity and Born charges with their ground state (9 atoms, 3×3×3 k-mesh, further k-points of its own for the field's response): 31 s on 16 vCPUs (Intel Xeon).", "Together these used 9.9 vCPU-minutes."]}}